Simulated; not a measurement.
{"subject": "Diffusion of Cl along the Σ9 (114)[1-10] symmetric tilt boundary of Ir (fcc)", "series": ["Solutes and the host's own atoms diffusing along the Σ9 (114)[1-10] symmetric tilt boundary of Ir (fcc), in which the moving element changes", "Diffusion of Cl along grain boundaries of Ir (fcc), in which the boundary changes", "Diffusion of Cl along the Σ9 (114)[1-10] symmetric tilt boundary of metals, in which the host changes"], "method": "Plane-wave PAW r²SCAN, at a cutoff of 570 eV, with no spin–orbit coupling, zero-point energy, tunnelling or entropy. The periodic cell has 200 sites and one defect, 10.9 Å from its images. Its size is fixed, as are the atoms at its second boundary, 11.6 Å away. The perfect crystal's cell has 108 sites, and meshes that are about as dense. A learned potential proposed the defect's forms and the hops between them, some of several atoms at once, within about 4.5 Å of the boundary. An optimiser of ours then relaxed on r²SCAN's forces the forms that might be lowest, and the forms and saddles of the lowest routes, aiming at 0.03 eV/Å, on 4 k-points and with a Gaussian smearing of 0.25 eV. Those runs had no spin. It passed by those of the host's hops that the potential, corrected by the case's DFT results, put about 0.3 eV or more under their route's top. For some lesser hop it found only a path that stays under the route's top, and no saddle. Hops in which atoms pass from site to site in a ring round the cell were left out. Each relaxed hop was traced from end to end, in steps that move no atom by more than about 1 Å, so a short one may have no points but its ends and its top. No frequencies were calculated. Each energy is a single point on 21 k-points, with a search for lower electronic states, extrapolated from a smearing of 0.15 eV. There the program solves a few k-points and interpolates to the rest, and the search's trials take a coarser mesh. The other methods are such single points on r²SCAN's deciding structures, on 21 k-points, scaled to their own volume of Ir: PBEsol (390 eV, lengths × 0.9959) and RPBE (390 eV, lengths × 1.011). Lengths, charges and moments are r²SCAN's. A route is a chain of hops that carries Cl on without end, at least partly along the named direction, and its migration barrier is its highest point over that defect's lowest form. A guest and its vacancy or extra atom travel together, within about half the cell's width, so routes on which they part are left out. Each activation energy counts from the lowest state in its own cell, so where the boundary binds the mover it can have a higher one than the crystal and still carry more. An activation energy adds the cost of forming that defect from the lowest state of Cl in the same cell, with the host's atoms taken from or given to the perfect crystal.", "known_errors": "In random cases without a gap, a second search, twice as hard and on another potential, changed the easiest direction's value by 0.03 eV on average (2% of the mean value), and by over 0.1 eV in 4 of 32, and the other direction's by 0.02 eV on average (1% of the mean value), and by over 0.1 eV in 3 of 32. In tests, mostly of metals' grain boundaries, a new search in a cell of about twice the area changed the easiest direction's value by 0.15 eV on average (8% of the mean value), and by over 0.1 eV in 7 of 12, and the other direction's by 0.13 eV on average (6% of the mean value), and by over 0.1 eV in 3 of 11. One ordered boundary or interface at 0 K isn't a real one, which is more disordered and has many routes.", "lab_check": "This sort missed its lab check, of activation energies in metals. Differences between guests in one metal were off by 0.41 eV, or 148% of their measured size. Differences between metals' self-diffusion were off by 0.50 eV, or 54% of their measured size. Most guests' measurements are of the triple product, which includes segregation, and were compared with the route's top over the guest in the perfect crystal. The median of three of our higher-energy boundaries stood for a polycrystal. Each was taken in its easiest direction, though a real polycrystal needs the harder ones too.", "clean_boundary": {"method": "r²SCAN", "crystal": "fcc", "sigma": 9, "disorientation_deg": 38.94, "energy_J_m2": 1.63, "excess_volume_A": 0.31, "work_of_separation_J_m2": 4.76, "roomiest_hole_radius_A": 2.07, "roomiest_hole_radius_in_the_bulk_A": 1.92, "repeat_in_coincidence_cells": 1, "found_by": "A search of 18,417 trials on interatomic potentials, ranked by the learned PET-MAD, varied the grains' slide, the boundary's number of atoms and its repeat, at the crystal's composition. r²SCAN relaxed the lowest candidates, and this is the lowest of those that ended soundly, or the simplest that ties with it. Another form lies within 3% of its energy."}, "in_the_perfect_crystal": [{"defect": "Cl on a site", "searched": {"PET-MAD": {"starts": 5, "forms": 1}, "r²SCAN": {"forms": 1}}, "forms": [{"form": "A", "Cl": {"neighbours_A": {"Ir": [2.34, 2.34, 2.34]}, "next_atom_beyond_those_A": 2.84, "Voronoi_volume_A3": 14.7, "from_the_nearest_Ir_site_A": 0.6, "Bader_charge_e": -0.31}, "over_the_lowest_form_eV": {"r²SCAN": 0.0}}], "lowest_form_over_the_lowest_state_of_Cl_here_eV": {"r²SCAN": 0.2, "PBEsol": 0.0, "RPBE": 0.1}}, {"defect": "Cl in place of Ir, with one Ir vacancy", "searched": {"PET-MAD": {"starts": 26, "forms": 10, "paths": 221}, "r²SCAN": {"forms": 2, "paths": 1, "further_tops_looked_at": 5}}, "forms": [{"form": "A", "Cl": {"neighbours_A": {"Ir": [2.4, 2.4, 2.4, 2.4]}, "next_atom_beyond_those_A": 3.08, "Voronoi_volume_A3": 17.7, "from_the_nearest_Ir_site_A": 1.36, "Bader_charge_e": -0.37}, "emptiest_Ir_site_before_it_was_emptied": {"neighbours_A": {"Ir": [2.72, 2.72, 2.72, 2.72, 2.72, 2.72, 2.72, 2.72, 2.72, 2.72, 2.72, 2.72]}, "next_atom_beyond_those_A": 3.84, "Voronoi_volume_A3": 14.2}, "nearest_atom_to_that_site_now_A": 1.36, "Cl_to_that_A": 1.36, "over_the_lowest_form_eV": {"r²SCAN": 0.0}}, {"form": "B", "Cl": {"neighbours_A": {"Ir": [2.32, 2.35, 2.37]}, "next_atom_beyond_those_A": 2.79, "Voronoi_volume_A3": 14.8, "from_the_nearest_Ir_site_A": 0.63, "Bader_charge_e": -0.32}, "emptiest_Ir_site_before_it_was_emptied": {"neighbours_A": {"Ir": [2.72, 2.72, 2.72, 2.72, 2.72, 2.72, 2.72, 2.72, 2.72, 2.72, 2.72, 2.72]}, "next_atom_beyond_those_A": 3.84, "Voronoi_volume_A3": 14.2}, "nearest_atom_to_that_site_now_A": 2.52, "Cl_to_that_A": 4.37, "over_the_lowest_form_eV": {"r²SCAN": 1.72}}], "lowest_form_over_the_lowest_state_of_Cl_here_eV": {"r²SCAN": 0.0, "PBEsol": 0.2, "RPBE": 0.0}, "main_hops": [{"hop": 1, "between_forms": ["A", "B"], "atoms_that_move_A": [["Ir", 2.63], ["Cl", 1.42]], "Cl_at_the_top": {"neighbours_A": {"Ir": [2.35, 2.39, 2.46, 2.46, 2.53]}, "next_atom_beyond_those_A": 3.03, "Voronoi_volume_A3": 16.0, "Bader_charge_e": -0.35}, "top_over_its_two_ends_eV": {"r²SCAN": [3.19, 1.47]}, "top_over_the_lowest_form_eV": {"r²SCAN": 3.19}}], "lowest_route_in_any_direction": {"hops_in_a_repeat": 6, "repeat_A": 2.72, "highest_hop": 1, "migration_barrier_eV": {"r²SCAN": 3.19, "PBEsol": 3.26, "RPBE": 2.98}}}, {"defect": "Cl as an interstitial, or on a site beside an interstitial Ir atom", "not_calculated": "The learned potential put this defect's forms, and any routes that it found, over 1 eV above another's."}], "at_the_boundary": [{"defect": "Cl on a site", "searched": {"PET-MAD": {"starts": 35, "forms": 20}, "r²SCAN": {"forms": 3}}, "forms": [{"form": "A", "Cl": {"height_A": 1.54, "neighbours_A": {"Ir": [2.38, 2.42, 2.5]}, "next_atom_beyond_those_A": 2.96, "Voronoi_volume_A3": 17.1, "from_the_nearest_Ir_site_A": 0.78, "Bader_charge_e": -0.33}, "over_the_lowest_form_eV": {"r²SCAN": 0.0}}], "lowest_form_over_the_lowest_state_of_Cl_here_eV": {"r²SCAN": 0.04, "PBEsol": 0.0, "RPBE": 0.0}}, {"defect": "Cl in place of Ir, with one Ir vacancy", "searched": {"PET-MAD": {"starts": 292, "forms": 261, "paths": 803}, "r²SCAN": {"forms": 35, "paths": 26, "further_tops_looked_at": 10}}, "forms": [{"form": "A", "Cl": {"height_A": 0.59, "neighbours_A": {"Ir": [2.31, 2.34, 2.48, 2.76]}, "next_atom_beyond_those_A": 3.2, "Voronoi_volume_A3": 19.2, "from_the_nearest_Ir_site_A": 1.51, "Bader_charge_e": -0.36}, "emptiest_Ir_site_before_it_was_emptied": {"height_A": 1.62, "neighbours_A": {"Ir": [2.61, 2.61, 2.63, 2.63, 2.68, 2.68, 2.7, 2.72, 2.72, 2.77, 2.77]}, "next_atom_beyond_those_A": 3.67, "Voronoi_volume_A3": 14.3}, "nearest_atom_to_that_site_now_A": 1.6, "Cl_to_that_A": 1.6, "over_the_lowest_form_eV": {"r²SCAN": 0.0}}, {"form": "B", "Cl": {"height_A": 0.16, "neighbours_A": {"Ir": [2.35, 2.38, 2.52]}, "next_atom_beyond_those_A": 3.02, "Voronoi_volume_A3": 20.8, "from_the_nearest_Ir_site_A": 1.27, "Bader_charge_e": -0.39}, "emptiest_Ir_site_before_it_was_emptied": {"height_A": 0.78, "neighbours_A": {"Ir": [2.65, 2.67, 2.67, 2.69, 2.69, 2.72, 2.72, 2.83, 2.83, 2.84, 3.0]}, "next_atom_beyond_those_A": 3.8, "Voronoi_volume_A3": 15.6}, "nearest_atom_to_that_site_now_A": 1.5, "Cl_to_that_A": 1.5, "over_the_lowest_form_eV": {"r²SCAN": 0.55}}, {"form": "C", "Cl": {"height_A": 0.61, "neighbours_A": {"Ir": [2.32, 2.44, 2.44]}, "next_atom_beyond_those_A": 2.85, "Voronoi_volume_A3": 18.7, "from_the_nearest_Ir_site_A": 1.35, "Bader_charge_e": -0.38}, "emptiest_Ir_site_before_it_was_emptied": {"height_A": 0.46, "neighbours_A": {"Ir": [2.56, 2.61, 2.61, 2.65, 2.72, 2.72, 2.72, 2.72, 2.77, 2.77, 2.93]}, "next_atom_beyond_those_A": 3.66, "Voronoi_volume_A3": 14.6}, "nearest_atom_to_that_site_now_A": 1.37, "Cl_to_that_A": 1.37, "over_the_lowest_form_eV": {"r²SCAN": 1.09}}, {"form": "D", "Cl": {"height_A": 0.04, "neighbours_A": {"Ir": [2.25, 2.35, 2.5]}, "next_atom_beyond_those_A": 2.87, "Voronoi_volume_A3": 18.3, "from_the_nearest_Ir_site_A": 0.91, "Bader_charge_e": -0.38}, "emptiest_Ir_site_before_it_was_emptied": {"height_A": 0.88, "neighbours_A": {"Ir": [2.67, 2.67, 2.7, 2.7, 2.71, 2.71, 2.72, 2.72, 2.74, 2.74]}, "next_atom_beyond_those_A": 3.39, "Voronoi_volume_A3": 15.4}, "nearest_atom_to_that_site_now_A": 1.61, "Cl_to_that_A": 2.01, "host_atoms_well_off_their_sites": 1, "over_the_lowest_form_eV": {"r²SCAN": 1.83}}, {"form": "E", "Cl": {"height_A": 1.37, "neighbours_A": {"Ir": [2.35, 2.36, 2.57]}, "next_atom_beyond_those_A": 2.84, "Voronoi_volume_A3": 15.7, "from_the_nearest_Ir_site_A": 0.38, "Bader_charge_e": -0.33}, "emptiest_Ir_site_before_it_was_emptied": {"height_A": 1.62, "neighbours_A": {"Ir": [2.61, 2.61, 2.63, 2.63, 2.68, 2.68, 2.7, 2.72, 2.72, 2.77, 2.77]}, "next_atom_beyond_those_A": 3.67, "Voronoi_volume_A3": 14.3}, "nearest_atom_to_that_site_now_A": 2.45, "Cl_to_that_A": 4.27, "over_the_lowest_form_eV": {"r²SCAN": 2.65}}], "lowest_form_over_the_lowest_state_of_Cl_here_eV": {"r²SCAN": 0.0, "PBEsol": 0.36, "RPBE": 0.06}, "main_hops": [{"hop": 1, "between_forms": ["D", "B"], "atoms_that_move_A": [["Ir", 1.49], ["Cl", 1.13]], "Cl_at_the_top": {"height_A": 0.02, "neighbours_A": {"Ir": [2.29, 2.38, 2.41]}, "next_atom_beyond_those_A": 2.88, "Voronoi_volume_A3": 18.7, "Bader_charge_e": -0.38}, "top_over_its_two_ends_eV": {"r²SCAN": [0.15, 1.43]}, "top_over_the_lowest_form_eV": {"r²SCAN": 1.98}}, {"hop": 2, "between_forms": ["one that isn't listed", "one that isn't listed"], "atoms_that_move_A": [["Ir", 2.79]], "Ir_at_the_top": {"height_A": 1.59, "neighbours_A": {"Cl": [2.28], "Ir": [2.46, 2.5, 2.64, 2.7, 2.79]}, "next_atom_beyond_those_A": 3.35, "Voronoi_volume_A3": 18.0, "Bader_charge_e": 0.14}, "top_over_the_lowest_form_eV": {"r²SCAN": 3.16}}, {"hop": 3, "between_forms": ["one that isn't listed", "one that isn't listed"], "atoms_that_move_A": [["Ir", 2.91]], "Ir_at_the_top": {"height_A": 0.4, "neighbours_A": {"Cl": [2.27], "Ir": [2.44, 2.63, 2.66, 2.72, 2.84]}, "next_atom_beyond_those_A": 3.02, "Voronoi_volume_A3": 17.7, "Bader_charge_e": 0.14}, "top_over_the_lowest_form_eV": {"r²SCAN": 3.18}}, {"hop": 4, "between_forms": ["one that isn't listed", "one that isn't listed"], "atoms_that_move_A": [["Ir", 3.04], ["Cl", 1.17]], "Cl_at_the_top": {"height_A": 0.72, "neighbours_A": {"Ir": [2.28, 2.29, 2.37]}, "next_atom_beyond_those_A": 2.87, "Voronoi_volume_A3": 16.2, "Bader_charge_e": -0.37}, "top_over_the_lowest_form_eV": {"r²SCAN": 3.21}}, {"hop": 5, "between_forms": ["E", "C"], "atoms_that_move_A": [["Ir", 2.75], ["Cl", 1.1]], "Cl_at_the_top": {"height_A": 0.98, "neighbours_A": {"Ir": [2.28, 2.33, 2.48]}, "next_atom_beyond_those_A": 2.93, "Voronoi_volume_A3": 16.9, "Bader_charge_e": -0.32}, "top_over_its_two_ends_eV": {"r²SCAN": [0.64, 2.21]}, "top_over_the_lowest_form_eV": {"r²SCAN": 3.3}}], "lowest_route_along_[1-10]": {"hops_in_a_repeat": 5, "repeat_A": {"[1-10]": 2.72, "[22-1]": 0.0}, "highest_hop": 1, "migration_barrier_eV": {"r²SCAN": 1.98, "PBEsol": 2.02, "RPBE": 1.77}}, "lowest_route_along_[22-1]": {"hops_in_a_repeat": 29, "repeat_A": {"[1-10]": 2.72, "[22-1]": 11.54}, "highest_hop": 5, "migration_barrier_eV": {"r²SCAN": 3.3, "PBEsol": 3.15, "RPBE": 2.96}}}, {"defect": "Cl as an interstitial, or on a site beside an interstitial Ir atom", "searched": {"PET-MAD": {"starts": 219, "forms": 104, "paths": 805}, "r²SCAN": {"forms": 19, "paths": 12, "further_tops_looked_at": 9}}, "forms": [{"form": "A", "Cl": {"height_A": 0.02, "neighbours_A": {"Ir": [2.36, 2.36, 2.36, 2.41, 2.68]}, "next_atom_beyond_those_A": 3.09, "Voronoi_volume_A3": 15.4, "from_the_nearest_Ir_site_A": 1.1, "Bader_charge_e": -0.37}, "Ir_atom_farthest_off_a_site": {"height_A": 1.34, "neighbours_A": {"Cl": [2.36], "Ir": [2.43, 2.58, 2.61, 2.63, 2.63, 2.65, 2.73, 2.87]}, "next_atom_beyond_those_A": 3.69, "Voronoi_volume_A3": 14.2, "from_the_nearest_Ir_site_A": 1.41}, "Cl_to_that_A": 2.36, "host_atoms_well_off_their_sites": 2, "over_the_lowest_form_eV": {"r²SCAN": 0.0}}, {"form": "B", "Cl": {"height_A": 0.55, "neighbours_A": {"Ir": [2.28, 2.29, 2.31, 2.35, 2.35]}, "next_atom_beyond_those_A": 2.77, "Voronoi_volume_A3": 13.2, "from_the_nearest_Ir_site_A": 1.98, "Bader_charge_e": -0.43}, "over_the_lowest_form_eV": {"r²SCAN": 0.36}}, {"form": "C", "Cl": {"height_A": 0.48, "neighbours_A": {"Ir": [2.19, 2.22, 2.29, 2.3, 2.31]}, "next_atom_beyond_those_A": 3.22, "Voronoi_volume_A3": 13.5, "from_the_nearest_Ir_site_A": 1.74, "Bader_charge_e": -0.4}, "over_the_lowest_form_eV": {"r²SCAN": 0.49}}, {"form": "D", "Cl": {"height_A": 0.11, "neighbours_A": {"Ir": [2.17, 2.17, 2.19, 2.2]}, "next_atom_beyond_those_A": 2.89, "Voronoi_volume_A3": 13.7, "from_the_nearest_Ir_site_A": 1.34, "Bader_charge_e": -0.36}, "host_atoms_well_off_their_sites": 1, "over_the_lowest_form_eV": {"r²SCAN": 2.92}}, {"form": "E", "Cl": {"height_A": 0.28, "neighbours_A": {"Ir": [2.2, 2.2, 2.23, 2.32]}, "next_atom_beyond_those_A": 2.86, "Voronoi_volume_A3": 13.8, "from_the_nearest_Ir_site_A": 0.96, "Bader_charge_e": -0.39}, "Ir_atom_farthest_off_a_site": {"height_A": 0.82, "neighbours_A": {"Cl": [2.2], "Ir": [2.37, 2.52, 2.56, 2.6, 2.62, 2.68, 2.71, 2.79]}, "next_atom_beyond_those_A": 3.57, "Voronoi_volume_A3": 13.3, "from_the_nearest_Ir_site_A": 1.26}, "Cl_to_that_A": 2.2, "host_atoms_well_off_their_sites": 2, "over_the_lowest_form_eV": {"r²SCAN": 3.32}}], "lowest_form_over_the_lowest_state_of_Cl_here_eV": {"r²SCAN": 1.14, "PBEsol": 1.21, "RPBE": 1.09}, "main_hops": [{"hop": 1, "between_forms": ["B", "C"], "atoms_that_move_A": [["Cl", 1.48]], "Cl_at_the_top": {"height_A": 0.48, "neighbours_A": {"Ir": [2.18, 2.2, 2.24, 2.47]}, "next_atom_beyond_those_A": 2.79, "Voronoi_volume_A3": 14.0, "Bader_charge_e": -0.41}, "top_over_its_two_ends_eV": {"r²SCAN": [0.61, 0.48]}, "top_over_the_lowest_form_eV": {"r²SCAN": 0.97}}, {"hop": 2, "between_forms": ["E", "D"], "atoms_that_move_A": [["Cl", 1.27]], "Cl_at_the_top": {"height_A": 0.24, "neighbours_A": {"Ir": [2.19, 2.19, 2.22]}, "next_atom_beyond_those_A": 2.63, "Voronoi_volume_A3": 14.2, "Bader_charge_e": -0.39}, "top_over_its_two_ends_eV": {"r²SCAN": [0.18, 0.58]}, "top_over_the_lowest_form_eV": {"r²SCAN": 3.49}}], "lowest_route_along_[1-10]": {"hops_in_a_repeat": 2, "repeat_A": {"[1-10]": 2.72, "[22-1]": 0.0}, "highest_hop": 1, "migration_barrier_eV": {"r²SCAN": 0.97, "PBEsol": 0.78, "RPBE": 0.87}}, "lowest_route_along_[22-1]": {"hops_in_a_repeat": 13, "repeat_A": {"[1-10]": 5.44, "[22-1]": 11.54}, "highest_hop": 2, "migration_barrier_eV": {"r²SCAN": 3.49, "PBEsol": 3.57, "RPBE": 3.24}}}], "result": {"in the perfect crystal": {"carried_in_r²SCAN_by": "Cl in place of Ir, with one Ir vacancy", "activation_energy_eV": {"r²SCAN": 3.19, "PBEsol": 3.47, "RPBE": 2.98}}, "along [1-10]": {"carried_in_r²SCAN_by": "Cl in place of Ir, with one Ir vacancy", "activation_energy_eV": {"r²SCAN": 1.98, "PBEsol": 2.0, "RPBE": 1.83}}, "along [22-1]": {"carried_in_r²SCAN_by": "Cl in place of Ir, with one Ir vacancy", "activation_energy_eV": {"r²SCAN": 3.3, "PBEsol": 3.52, "RPBE": 3.02}}, "segregation_energy_eV_negative_if_bound": {"r²SCAN": -1.98, "PBEsol": -2.09, "RPBE": -1.9}, "easiest_top_over_the_lowest_state_in_the_perfect_crystal_eV": {"r²SCAN": -0.01, "PBEsol": -0.09, "RPBE": -0.07}, "easiest_direction_less_the_perfect_crystal_eV": {"r²SCAN": -1.21, "PBEsol": -1.47, "RPBE": -1.15}, "agreement": "The methods agree on the sign. In r²SCAN, PBEsol and RPBE the activation energy is lower along the boundary. They span 0.32 eV, or 22% of the largest.", "with_the_segregation_energy_counted": {"about": "That difference plus the segregation energy is the change in the activation energy of the flux of Cl, while it's dilute and in equilibrium with the perfect crystal. A strongly bound one soon fills its sites, and then gains less.", "easiest_direction_less_the_perfect_crystal_eV": {"r²SCAN": -3.2, "PBEsol": -3.56, "RPBE": -3.05}, "agreement": "The methods agree on the sign. In r²SCAN, PBEsol and RPBE that flux has a lower activation energy along the boundary. They span 0.51 eV, or 14% of the largest."}, "log10_rates": {"about": "The common logarithm of (kT/h) exp(−E/kT), per second, with that activation energy as E. The prefactor is assumed, and entropies and correlation are left out, so it may be off by a few powers of ten.", "at_100_C": {"easiest direction": {"r²SCAN": -13.9, "PBEsol": -14.1, "RPBE": -11.8, "spread": 2.3}, "perfect crystal": {"r²SCAN": -30.2, "PBEsol": -34.0, "RPBE": -27.4, "spread": 6.6}}, "at_400_C": {"easiest direction": {"r²SCAN": -1.7, "PBEsol": -1.8, "RPBE": -0.6, "spread": 1.2}, "perfect crystal": {"r²SCAN": -10.7, "PBEsol": -12.8, "RPBE": -9.2, "spread": 3.6}}}}, "structures": {"of": "Cl in place of Ir, with one Ir vacancy, at the boundary, relaxed in r²SCAN", "cell_A": [[10.8752, 0.0, 0.0], [5.4376, 11.5349, 0.0], [0.0, 0.0, 23.2829]], "boundary_at_z_A": 11.64, "symbols": "Ir Ir Ir Ir Ir Ir Ir Ir Ir Ir Ir Ir Ir Ir Ir Ir Ir Ir Ir Ir Ir Ir Ir Ir Ir Ir Ir Ir Ir Ir Ir Ir Ir Ir Ir Ir Ir Ir Ir Ir Ir Ir Ir Ir Ir Ir Ir Ir Ir Ir Ir Ir Ir Ir Ir Ir Ir Ir Ir Ir Ir Ir Ir Ir Ir Ir Ir Ir Ir Ir Ir Ir Ir Ir Ir Ir Ir Ir Ir Ir Ir Ir Ir Ir Ir Ir Ir Ir Ir Ir Ir Ir Ir Ir Ir Ir Ir Ir Ir Ir Ir Ir Ir Ir Ir Ir Ir Ir Ir Ir Ir Ir Ir Ir Ir Ir Ir Ir Ir Ir Ir Ir Ir Ir Ir Ir Ir Ir Ir Ir Ir Ir Ir Ir Ir Ir Ir Ir Ir Ir Ir Ir Ir Ir Ir Ir Ir Ir Ir Ir Ir Ir Ir Ir Ir Ir Ir Ir Ir Ir Ir Ir Ir Ir Ir Ir Ir Ir Ir Ir Ir Ir Ir Ir Ir Ir Ir Ir Ir Ir Ir Ir Ir Ir Ir Ir Ir Ir Ir Ir Ir Ir Ir Ir Ir Ir Ir Ir Cl", "lowest_form_A": [[2.04, 9.46, 0.51], [0.68, 4.57, 0.57], [0.68, 0.23, 0.78], [0.68, 7.23, 1.7], [2.04, 2.5, 1.78], [2.04, 4.4, 21.48], [0.68, 8.8, 21.66], [2.04, 1.82, 22.41], [2.04, 6.69, 22.83], [4.76, 9.46, 0.51], [3.4, 4.57, 0.57], [3.4, 0.23, 0.78], [3.4, 7.23, 1.7], [4.76, 2.5, 1.78], [4.76, 4.4, 21.48], [3.4, 8.8, 21.66], [4.76, 1.82, 22.41], [4.76, 6.69, 22.83], [7.48, 9.46, 0.51], [6.12, 4.57, 0.57], [6.12, 0.23, 0.78], [6.12, 7.23, 1.7], [7.48, 2.5, 1.78], [7.48, 4.4, 21.48], [6.12, 8.8, 21.66], [7.48, 1.82, 22.41], [7.48, 6.69, 22.83], [10.2, 9.46, 0.51], [8.84, 4.57, 0.57], [8.84, 0.23, 0.78], [8.84, 7.23, 1.7], [10.2, 2.5, 1.78], [10.2, 4.4, 21.48], [8.84, 8.8, 21.66], [10.2, 1.82, 22.41], [10.2, 6.69, 22.83], [0.68, 9.7, 2.72], [2.04, 5.19, 2.89], [0.68, 0.72, 3.38], [2.04, 7.76, 3.96], [0.68, 3.27, 4.19], [2.03, 10.38, 4.89], [0.68, 5.84, 5.21], [2.04, 1.37, 5.63], [0.68, 8.44, 6.21], [2.04, 3.88, 6.5], [0.67, 10.97, 7.14], [2.04, 6.51, 7.5], [0.68, 1.99, 7.93], [2.03, 9.05, 8.52], [0.71, 4.54, 8.69], [2.01, 0.07, 9.32], [0.68, 7.16, 9.84], [0.66, 9.73, 10.78], [0.67, 4.91, 11.17], [2.04, 6.96, 12.21], [2.02, 11.32, 12.41], [2.03, 4.31, 13.31], [0.68, 9.03, 13.46], [2.01, 1.83, 14.29], [0.68, 6.34, 14.52], [2.04, 10.82, 15.02], [0.68, 3.75, 15.56], [2.04, 8.27, 15.82], [0.68, 1.16, 16.51], [2.04, 5.69, 16.84], [0.68, 10.17, 17.26], [2.04, 3.1, 17.84], [0.68, 7.64, 18.1], [2.04, 0.56, 18.77], [0.68, 5.01, 19.13], [2.04, 9.58, 19.54], [0.68, 2.49, 20.16], [2.04, 6.95, 20.28], [0.68, 11.44, 21.07], [3.39, 9.7, 2.72], [4.76, 5.19, 2.89], [3.39, 0.72, 3.39], [4.75, 7.77, 3.96], [3.4, 3.27, 4.19], [4.75, 10.37, 4.88], [3.39, 5.84, 5.21], [4.76, 1.36, 5.63], [3.39, 8.44, 6.21], [4.75, 3.89, 6.47], [3.39, 10.97, 7.12], [4.75, 6.51, 7.5], [3.39, 1.98, 7.94], [4.75, 9.05, 8.52], [3.37, 4.56, 8.67], [4.73, 0.12, 9.45], [3.4, 7.14, 9.83], [4.81, 2.76, 9.99], [3.38, 9.71, 10.77], [3.39, 4.87, 11.17], [3.49, 2.31, 12.17], [4.76, 6.94, 12.22], [4.71, 11.25, 12.47], [4.76, 4.34, 13.34], [3.39, 9.02, 13.47], [4.75, 1.83, 14.34], [3.4, 6.36, 14.53], [4.76, 10.82, 15.04], [3.4, 3.76, 15.58], [4.76, 8.26, 15.82], [3.39, 1.17, 16.51], [4.76, 5.68, 16.84], [3.4, 10.17, 17.26], [4.76, 3.1, 17.84], [3.4, 7.64, 18.1], [4.75, 0.56, 18.75], [3.4, 5.01, 19.13], [4.76, 9.57, 19.55], [3.4, 2.49, 20.16], [4.76, 6.95, 20.28], [3.4, 11.44, 21.07], [6.12, 9.69, 2.72], [7.48, 5.19, 2.89], [6.11, 0.72, 3.4], [7.47, 7.77, 3.96], [6.12, 3.28, 4.18], [7.48, 10.38, 4.89], [6.12, 5.84, 5.21], [7.48, 1.37, 5.62], [6.1, 8.42, 6.22], [7.48, 3.9, 6.46], [6.1, 10.98, 7.11], [7.49, 6.52, 7.51], [6.12, 1.96, 7.89], [7.47, 9.06, 8.52], [6.12, 4.58, 8.63], [7.46, 0.1, 9.43], [6.11, 7.14, 9.84], [7.49, 2.73, 10.02], [6.08, 9.7, 10.79], [6.14, 4.86, 11.18], [6.13, 2.1, 12.15], [7.48, 6.98, 12.22], [7.42, 11.19, 12.56], [7.49, 4.3, 13.34], [6.1, 8.99, 13.45], [7.49, 1.84, 14.36], [6.14, 6.35, 14.54], [7.47, 10.82, 15.08], [6.12, 3.76, 15.6], [7.49, 8.26, 15.83], [6.12, 1.16, 16.52], [7.48, 5.68, 16.84], [6.12, 10.17, 17.27], [7.48, 3.09, 17.84], [6.12, 7.63, 18.1], [7.49, 0.56, 18.76], [6.12, 5.01, 19.13], [7.48, 9.57, 19.54], [6.12, 2.49, 20.15], [7.48, 6.95, 20.28], [6.12, 11.44, 21.08], [8.84, 9.69, 2.72], [10.2, 5.19, 2.89], [8.84, 0.72, 3.4], [10.2, 7.77, 3.96], [8.84, 3.28, 4.18], [10.19, 10.37, 4.88], [8.83, 5.84, 5.21], [10.2, 1.37, 5.63], [8.84, 8.43, 6.22], [10.2, 3.9, 6.48], [8.83, 10.98, 7.13], [10.21, 6.5, 7.51], [8.84, 1.96, 7.9], [10.19, 9.06, 8.52], [8.85, 4.56, 8.65], [10.16, 0.1, 9.42], [8.83, 7.15, 9.84], [10.17, 2.75, 10.06], [8.82, 9.73, 10.78], [8.85, 4.86, 11.18], [8.84, 2.02, 12.13], [10.2, 6.99, 12.22], [10.16, 11.35, 12.4], [10.22, 4.3, 13.31], [8.85, 9.04, 13.43], [10.24, 1.82, 14.27], [8.84, 6.34, 14.53], [10.2, 10.83, 15.02], [8.85, 3.76, 15.58], [10.2, 8.27, 15.82], [8.85, 1.17, 16.5], [10.2, 5.68, 16.84], [8.84, 10.17, 17.27], [10.2, 3.09, 17.84], [8.84, 7.64, 18.1], [10.2, 0.56, 18.77], [8.84, 5.01, 19.13], [10.2, 9.58, 19.55], [8.84, 2.49, 20.15], [10.2, 6.95, 20.28], [8.84, 11.44, 21.07], [1.6, 1.59, 11.05]], "top_of_the_easiest_route_A": [[2.04, 9.46, 0.51], [0.68, 4.57, 0.57], [0.68, 0.23, 0.78], [0.68, 7.23, 1.7], [2.04, 2.5, 1.78], [2.04, 4.4, 21.48], [0.68, 8.8, 21.66], [2.04, 1.82, 22.41], [2.04, 6.69, 22.83], [4.76, 9.46, 0.51], [3.4, 4.57, 0.57], [3.4, 0.23, 0.78], [3.4, 7.23, 1.7], [4.76, 2.5, 1.78], [4.76, 4.4, 21.48], [3.4, 8.8, 21.66], [4.76, 1.82, 22.41], [4.76, 6.69, 22.83], [7.48, 9.46, 0.51], [6.12, 4.57, 0.57], [6.12, 0.23, 0.78], [6.12, 7.23, 1.7], [7.48, 2.5, 1.78], [7.48, 4.4, 21.48], [6.12, 8.8, 21.66], [7.48, 1.82, 22.41], [7.48, 6.69, 22.83], [10.2, 9.46, 0.51], [8.84, 4.57, 0.57], [8.84, 0.23, 0.78], [8.84, 7.23, 1.7], [10.2, 2.5, 1.78], [10.2, 4.4, 21.48], [8.84, 8.8, 21.66], [10.2, 1.82, 22.41], [10.2, 6.69, 22.83], [0.68, 9.7, 2.72], [2.04, 5.19, 2.88], [0.68, 0.72, 3.38], [2.04, 7.77, 3.96], [0.68, 3.28, 4.17], [2.04, 10.39, 4.89], [0.69, 5.84, 5.21], [2.05, 1.37, 5.6], [0.69, 8.45, 6.21], [2.05, 3.88, 6.46], [0.69, 10.98, 7.16], [2.05, 6.52, 7.49], [0.7, 1.97, 7.88], [2.04, 9.06, 8.47], [0.68, 4.57, 8.62], [2.07, 0.1, 9.44], [0.68, 7.1, 9.8], [2.05, 2.74, 10.01], [0.68, 4.83, 11.18], [0.71, 2.2, 12.16], [2.03, 6.93, 12.22], [2.04, 4.3, 13.35], [0.66, 8.96, 13.6], [2.04, 1.81, 14.35], [0.66, 6.33, 14.55], [2.04, 10.83, 15.04], [0.68, 3.75, 15.6], [2.02, 8.27, 15.86], [0.68, 1.15, 16.52], [2.04, 5.67, 16.86], [0.67, 10.17, 17.28], [2.04, 3.09, 17.85], [0.68, 7.63, 18.11], [2.04, 0.56, 18.78], [0.68, 5.01, 19.13], [2.04, 9.58, 19.55], [0.68, 2.49, 20.16], [2.04, 6.95, 20.28], [0.68, 11.44, 21.08], [3.4, 9.7, 2.72], [4.76, 5.19, 2.88], [3.4, 0.72, 3.38], [4.76, 7.77, 3.96], [3.41, 3.28, 4.18], [4.76, 10.38, 4.88], [3.4, 5.85, 5.21], [4.76, 1.37, 5.61], [3.41, 8.45, 6.2], [4.77, 3.9, 6.45], [3.42, 10.97, 7.15], [4.75, 6.54, 7.52], [3.41, 1.97, 7.89], [4.75, 9.07, 8.54], [3.41, 4.58, 8.64], [4.8, 0.11, 9.44], [3.36, 7.22, 9.87], [4.77, 2.75, 10.01], [1.5, 9.22, 11.11], [3.4, 4.86, 11.19], [3.44, 2.06, 12.14], [4.75, 7.0, 12.2], [4.89, 11.43, 12.23], [4.75, 4.31, 13.35], [3.37, 8.88, 13.63], [4.77, 1.8, 14.34], [3.4, 6.32, 14.54], [4.72, 10.82, 14.97], [3.4, 3.75, 15.6], [4.75, 8.27, 15.84], [3.4, 1.14, 16.53], [4.76, 5.68, 16.84], [3.4, 10.17, 17.28], [4.75, 3.09, 17.85], [3.39, 7.63, 18.11], [4.76, 0.56, 18.78], [3.39, 5.01, 19.14], [4.75, 9.57, 19.54], [3.4, 2.49, 20.16], [4.76, 6.95, 20.28], [3.4, 11.44, 21.08], [6.12, 9.7, 2.72], [7.48, 5.2, 2.88], [6.12, 0.72, 3.38], [7.48, 7.78, 3.98], [6.12, 3.28, 4.17], [7.48, 10.38, 4.88], [6.12, 5.85, 5.21], [7.48, 1.38, 5.61], [6.12, 8.45, 6.21], [7.48, 3.91, 6.45], [6.13, 10.98, 7.13], [7.48, 6.54, 7.49], [6.12, 1.97, 7.88], [7.48, 9.06, 8.5], [6.12, 4.59, 8.63], [7.49, 0.12, 9.34], [6.1, 7.18, 9.84], [7.48, 2.75, 10.02], [6.16, 9.72, 10.72], [6.1, 4.89, 11.18], [6.1, 2.26, 12.18], [7.46, 6.98, 12.23], [7.49, 11.34, 12.37], [7.46, 4.32, 13.35], [6.05, 9.14, 13.31], [7.48, 1.81, 14.35], [6.12, 6.37, 14.53], [7.47, 10.81, 15.02], [6.11, 3.75, 15.6], [7.46, 8.27, 15.83], [6.11, 1.15, 16.53], [7.47, 5.68, 16.85], [6.11, 10.16, 17.26], [7.47, 3.09, 17.86], [6.11, 7.63, 18.1], [7.48, 0.56, 18.78], [6.11, 5.01, 19.13], [7.47, 9.57, 19.54], [6.11, 2.49, 20.16], [7.47, 6.94, 20.29], [6.12, 11.44, 21.08], [8.84, 9.7, 2.72], [10.2, 5.19, 2.88], [8.84, 0.72, 3.38], [10.2, 7.78, 3.96], [8.84, 3.28, 4.17], [10.2, 10.38, 4.88], [8.84, 5.84, 5.2], [10.2, 1.37, 5.61], [8.85, 8.45, 6.21], [10.2, 3.89, 6.45], [8.85, 10.98, 7.14], [10.21, 6.54, 7.5], [8.86, 1.97, 7.88], [10.21, 9.07, 8.53], [8.84, 4.59, 8.63], [10.25, 0.14, 9.38], [8.85, 7.17, 9.84], [10.2, 2.74, 10.0], [8.86, 9.72, 10.74], [8.82, 4.89, 11.18], [8.87, 2.34, 12.19], [10.17, 6.97, 12.21], [10.26, 11.25, 12.31], [10.19, 4.34, 13.36], [8.85, 9.09, 13.37], [10.18, 1.81, 14.34], [8.82, 6.37, 14.53], [10.21, 10.81, 15.0], [8.83, 3.75, 15.6], [10.17, 8.25, 15.86], [8.84, 1.15, 16.52], [10.18, 5.68, 16.85], [8.83, 10.16, 17.26], [10.19, 3.09, 17.85], [8.82, 7.63, 18.11], [10.2, 0.56, 18.78], [8.83, 5.01, 19.13], [10.19, 9.57, 19.54], [8.83, 2.49, 20.16], [10.19, 6.95, 20.28], [8.83, 11.44, 21.08], [2.57, 11.19, 11.62]]}, "run_times": ["search for forms and paths on the learned potential PET-MAD, 22 runs (107 to 201 atoms): 2 to 3,157 s each on 8 vCPUs (AMD EPYC, Intel Xeon).", "search for forms and paths on the learned potential PET-MAD, 2 runs (199 to 201 atoms): 6,181 to 12,995 s each on 16 vCPUs (AMD EPYC, Intel Xeon).", "force constants on the learned potential PET-MAD, from which DFT's optimiser starts, 35 runs (199 to 201 atoms): 66 to 392 s each on 8 vCPUs (AMD EPYC, Intel Xeon).", "r²SCAN relaxations of forms, paths and saddles in the DFT code, 40 runs (199 to 201 atoms): 17 to 390 s each on one H100.", "r²SCAN single point, with a search for lower electronic states, in the DFT code, 22 runs (107 to 201 atoms): 40 to 89 s each on one H100.", "PBEsol stresses of the perfect crystal, for its lattice, in the DFT code (1 atoms): 5 s on 16 vCPUs (AMD EPYC).", "PBEsol single point, with a search for lower electronic states, in the DFT code, 9 runs (108 to 201 atoms): 23 to 38 s each on one H100.", "RPBE stresses of the perfect crystal, for its lattice, in the DFT code (1 atoms): 5 s on 16 vCPUs (AMD EPYC).", "RPBE single point, with a search for lower electronic states, in the DFT code, 9 runs (108 to 201 atoms): 20 to 41 s each on one H100.", "r²SCAN single point, with a search for lower electronic states, in the DFT code, 2 runs (108 to 200 atoms): 49 to 76 s each on one H200.", "r²SCAN relaxations of forms, paths and saddles in the DFT code, 6 runs (107 to 108 atoms): 305 to 2,623 s each on 8 vCPUs (AMD EPYC, Intel Xeon).", "PBEsol single point, with a search for lower electronic states, in the DFT code, 3 runs (107 to 108 atoms): 110 to 126 s each on 16 vCPUs (AMD EPYC).", "RPBE single point, with a search for lower electronic states, in the DFT code, 3 runs (107 to 108 atoms): 113 to 550 s each on 16 vCPUs (AMD EPYC, Intel Xeon)."]}